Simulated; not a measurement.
{"formula": "LaY2SnC", "space_group": "P4/mmm", "property": "Bader charges", "method": {"name": "r²SCAN, with Bader's analysis of the density", "program": "our DFT code", "known_error": "In our tests on over 100 crystals, our DFT code's and VASP's mean charges of an element differed by 0.01 e in the median, and by about 0.3 e at most, in perchlorates, where our DFT code's match a calculation with all the electrons."}, "notes": ["A Bader charge is not an oxidation state: in a salt it's usually smaller, and in an alloy it also counts how the atoms share the space.", "Our own script averages the atoms' charges, and gives any maximum of the density on a bond between two like atoms of a non-metal or metalloid to those atoms.", "Electrons between the atoms, as in an electride, count as an atom's unless the density has a maximum there.", "The values leave out spin–orbit coupling."], "structure": {"cell": {"a": 4.934, "c": 5.178}, "sites": [["La", "1a", 0, 0, 0], ["Y", "2e", 0, 0.5, 0.5], ["Sn", "1c", 0.5, 0.5, 0], ["C", "1b", 0, 0, 0.5]], "relaxed_in": "r²SCAN", "starting_structure": "a calculated one from the Alexandria database"}, "values": {"mean_charges_e": {"La": 1.34, "Y": 1.57, "Sn": -2.19, "C": -2.28}, "mean_basin_volumes_Å3": {"La": 23.5, "Y": 18.0, "Sn": 47.3, "C": 19.3}}, "ground_state": {"method": "r²SCAN", "program": "our DFT code", "energy_above_hull_meV_per_atom": 43, "magnetic_order": "none"}, "run_times": {"this_property": ["Our DFT code, r²SCAN single point with Bader charges (5 atoms, 686 k-points): 13 s on 4 vCPUs (AMD EPYC)."]}}